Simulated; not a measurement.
{"formula": "Cs3Cr2Br9", "space_group": "P6_3/mmc", "property": "surface energy and band edges", "of": {"face": "(1 0 -1 0)", "termination": "half a plane of Cs, with Br at 0.16 Å beneath it as cut"}, "method": {"name": "r²SCAN+U+rVV10 (U = 1 eV on Cr) on a slab, with HSE06 for the band edges that are marked so", "program": "dft", "known_error": "Magnets with a gap are untested, and on ten faces of other crystals ionisation energies were on average 0.8 eV too low in r²SCAN and 0.4 eV off in HSE06, and up to 1.7 and 1.1 too low. No slab in those tests had a U."}, "notes": ["The slab was started in the crystal's magnetic order, and no other was tried at the face.", "The moments are sizes, for each element's outermost atoms, however deep those lie. Each is within a sphere whose radius is about 0.4 of its atom's shortest bond, so a change in that bond at the face changes the value by that alone.", "The cut leaves half of one plane on each side, and a face that ends in a whole plane can have very different values.", "The cut breaks 14.3 Cs–Br (3.74 to 3.99 Å) bonds per nm², for the two new faces together.", "With a U, the d or f electrons at a face may have several states, and no other was sought.", "The slab is bare and stoichiometric. A learned potential (PET-OMat) chose its cut and starting positions, from which r²SCAN+U+rVV10 relaxed it, with its middle held. A reconstruction may have been missed.", "The remaining notes are on the crystal's structure and ground state.", "In our tests on five chlorides and bromides, the gap in r²SCAN with a U was up to 1.5 eV too narrow.", "r²SCAN+U+rVV10 can choose the wrong magnetic order, or give one to a crystal that really has none."], "values": {"surface_energy_J_per_m2": 0.18, "ionisation_energy_eV": 6.05, "electron_affinity_eV": 3.99, "ionisation_energy_hse06_eV": 6.5, "electron_affinity_hse06_eV": 3.55, "gap_at_face_eV": 2.07, "tensile_surface_stress_averaged_over_directions_N_per_m": 0.0, "outer_atoms_move_out_from_slab_middle_A": {"Cs": -0.13}, "moment_within_spheres_of_topmost_atoms_μB": {"Cr": 2.86}, "their_moment_within_spheres_in_the_crystal_μB": {"Cr": 2.87}}, "structure": {"cell": {"a": 7.481, "c": 18.653}, "sites": [["Cs", "2b", 0, 0, 0.25], ["Cs", "4f", "1/3", "2/3", 0.076], ["Cr", "4f", "1/3", "2/3", 0.6605], ["Br", "6h", 0.5124, 0.0248, 0.25], ["Br", "12k", 0.174, 0.348, 0.5895]], "relaxed_in": "r²SCAN+U+rVV10 (U = 1 eV on Cr)", "starting_structure": "a measured one from the Crystallography Open Database", "slab": {"atoms": 112, "thickness_A": 25.9, "surface_cell": {"a": 7.48, "b": 18.65, "gamma": 90.0}}}, "ground_state": {"method": "r²SCAN+U+rVV10", "program": "dft", "energy_above_hull_meV_per_atom": 0, "magnetic_order": "antiferromagnetic"}, "run_times": {"this_property": ["The learned potential PET-OMat, first guess at the structure, which DFT may not use (56 atoms): 9 s on 4 vCPUs (Intel Xeon).", "The learned potential PET-OMat, screening and relaxations of candidate slabs, 5 runs: from 12 s (at most 96 atoms) to 11 min (at most 200 atoms, 7 faces) on 16 vCPUs (AMD EPYC), summing to 19 min.", "r²SCAN+U+rVV10 relaxation in a fixed cell, 6 runs (spin-polarised, cell with vacuum): from 51 s (56 atoms, 3 k-points, 4 steps) to 5.7 min (112 atoms, 2 k-points, 6 steps) on 16 vCPUs (AMD EPYC), summing to 16 min.", "r²SCAN+U+rVV10 relaxation in a fixed cell, 2 runs (168 atoms, spin-polarised, cell with vacuum): 3.4 min (2 k-points, 5 steps) and 6.2 min (4 k-points, 4 steps) on 32 vCPUs (AMD EPYC).", "r²SCAN+U+rVV10 single point, 15 runs (spin-polarised): from 22 s (56 atoms, 8 k-points) to 4.4 min (112 atoms, 6 k-points, cell with vacuum) on 16 vCPUs, summing to 25 min.", "r²SCAN+U+rVV10 single point (168 atoms, 4 k-points, spin-polarised, cell with vacuum): 3.6 min on 32 vCPUs (AMD EPYC).", "r²SCAN+U+rVV10 single point with band energies, 4 runs (spin-polarised): from 27 s (56 atoms, 6 k-points, bands at 1 k-point) to 12 min (168 atoms, 2 k-points, bands at 10 k-points, cell with vacuum) on 16 vCPUs (AMD EPYC), summing to 22 min.", "r²SCAN+U+rVV10 single point with band energies (168 atoms, 4 k-points, bands at 10 k-points, spin-polarised, cell with vacuum): 8.0 min on 32 vCPUs (AMD EPYC).", "HSE06 single point with band energies (56 atoms, 4 k-points, bands at 1 k-point, spin-polarised): 2.5 min on 32 vCPUs (AMD EPYC).", "HSE06 single point, 4 runs (spin-polarised, cell with vacuum): from 2.5 min (56 atoms, 2 k-points) to 19 min (112 atoms, 2 k-points) on 16 vCPUs (AMD EPYC), summing to 32 min.", "Together these used 43 vCPU-hours.", "These runs were for 4 cuts of its faces together."]}}